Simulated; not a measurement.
{"formula": "MoNi4Pt3", "space_group": "Immm", "property": "relaxed structure and formation energy", "method": {"name": "r²SCAN", "program": "dft", "known_error": "On magnetic metals in our tests, it missed measured formation enthalpies by 0.08 eV per atom and volumes by 2% on average. Its competing phases and elements may have used any of our builds. Put on one zero, their energies agreed within 0.13 meV per atom in nine of ten, but about one magnetic run in fifty ended in another state."}, "notes": ["A learned potential took the relaxation's first steps, and DFT finished it. No distortion of lower symmetry was looked for, except any that an order of spins or orbitals brings, so the crystal may be unstable against one.", "The values with spin–orbit coupling rest on a further run, with no atom moved and the spins started along c. All the others leave it out.", "The hull is built from a list of measured and predicted phases of these elements, in the same method. Most of those were relaxed by a learned potential and then loosely by DFT, which in a few left the potential's cell as it was.", "In our tests the cohesive energies of 22 transition metals missed by 0.4 eV per atom on average, and a compound carries its elements' errors in proportion.", "The states at the Fermi level are averaged over about 0.1 eV.", "A label such as Ni1 counts that element's sites, in the structure's order.", "The formation energy is relative to bcc Mo, ferromagnetic fcc Ni and fcc Pt.", "Our list of phases has no other structure of this formula, so none was compared.", "r²SCAN can give a metal moments that are too large, or that the real one lacks, and can choose the wrong order."], "caution": "Some of these results are doubtful; see the notes after them.", "values": {"formation_energy_eV_per_atom": -0.093, "energy_above_hull_meV_per_atom": 97, "cohesive_energy_eV_per_atom": 5.25, "band_gap_eV": 0.0, "states_at_fermi_level_per_eV_per_atom": 1.26, "unenhanced_sommerfeld_coefficient_mJ_per_K2_per_mol_of_atoms": 2.96, "density_g_per_cm3": 14.56, "volume_Å3_per_atom": 13.06, "magnetic_order": "ferromagnetic", "kind_of_order_is_decided_in_this_method": false, "net_moment_μB_per_formula_unit": 3.11, "formation_energy_with_spin_orbit_eV_per_atom": -0.092, "band_gap_with_spin_orbit_eV": 0.0, "states_at_fermi_level_with_spin_orbit_per_eV_per_atom": 1.25, "dimensions_of_bonding": 3, "is_polar": false, "nearest_neighbours_Å": {"Ni–Pt": 2.54, "Ni–Ni": 2.56, "Mo–Pt": 2.66}, "neighbours": {"Mo": "8 Pt (4 at 2.66 and 4 at 2.71 Å) and 4 Ni at 2.68 Å [cuboctahedron]", "Ni1": "4 Pt (2 at 2.54 and 2 at 2.59 Å) and 8 Ni (2 at 2.56, 2 at 2.65 and 4 at 2.66 Å) [cuboctahedron]", "Ni2": "4 Ni (2 at 2.56 and 2 at 2.65 Å), 6 Pt at 2.66 Å and 2 Mo at 2.68 Å [cuboctahedron]", "Pt1": "4 Mo at 2.66 Å, 4 Ni at 2.66 Å and 4 Pt at 2.72 Å [cuboctahedron]", "Pt2": "8 Ni (2 at 2.54, 2 at 2.59 and 4 at 2.66 Å), 2 Mo at 2.71 Å and 2 Pt at 2.72 Å [cuboctahedron]"}, "shortest_distances_of_other_pairs_Å": {"Mo–Mo": 3.73}, "lowest_mixture_of_other_formulas": [{"formula": "Ni3Pt", "space_group": "Pm-3m", "share_of_atoms": 0.5, "formation_energy_eV_per_atom": -0.09, "structure_is_from": "the Materials Project"}, {"formula": "MoPt2", "space_group": "Immm", "share_of_atoms": 0.375, "formation_energy_eV_per_atom": -0.387, "structure_is_from": "the Materials Project"}, {"formula": "Ni", "share_of_atoms": 0.125}], "energy_above_that_mixture_meV_per_atom": 97}, "structure": {"cell": {"a": 3.731, "b": 3.782, "c": 14.81}, "sites": [["Mo", "2a", 0, 0, 0], ["Ni", "4i", 0, 0, 0.2535], ["Ni", "4j", 0.5, 0, 0.3721], ["Pt", "2c", 0.5, 0.5, 0], ["Pt", "4j", 0.5, 0, 0.1324]], "relaxed_in": "r²SCAN", "before_relaxation": {"source": "a calculated one from the Alexandria database", "space_group": "Immm", "cell": {"a": 3.798, "b": 3.822, "c": 14.768}, "sites": [["Mo", "2a", 0, 0, 0], ["Ni", "4i", 0, 0, 0.2528], ["Ni", "4j", 0.5, 0, 0.373], ["Pt", "2c", 0.5, 0.5, 0], ["Pt", "4j", 0.5, 0, 0.132]]}}, "notes_on_the_results": {"notes": ["Another state ties with parallel spins, which are shown by convention.", "The magnetic order is undecided, since the lowest states are too close to rank with confidence."]}, "run_times": {"relaxation_and_ground_state": ["The learned potential PET-OMat, first guess at the structure, which DFT may not use (8 atoms): 8 s on 4 vCPUs (AMD EPYC).", "r²SCAN single point, 9 runs (8 atoms): from 15 s (120 k-points, spin-polarised) to 1.8 min (512 k-points, spin-polarised, light settings) on 4 vCPUs (Intel Xeon), summing to 7.0 min.", "r²SCAN single point, 18 runs (spin-polarised): from 20 s (8 atoms, 1,024 k-points) to 2.0 min (16 atoms, 256 k-points, light settings) on 16 vCPUs (Intel Xeon), summing to 15 min.", "r²SCAN relaxation, 4 runs (spin-polarised): from 30 s (8 atoms, 384 k-points, 6 steps) to 73 s (16 atoms, 512 k-points, 5 steps) on 16 vCPUs (Intel Xeon), summing to 3.2 min.", "r²SCAN single point, 2 runs (16 atoms, 256 k-points, spin-polarised, light settings): 95 to 96 s each on 16 vCPUs (Intel Xeon).", "r²SCAN single point (16 atoms, 256 k-points, spin-polarised, light settings): 6.4 min on 32 vCPUs (Intel Xeon).", "r²SCAN single point with band energies (8 atoms, 1,024 k-points, bands at 327 k-points, spin-polarised): 36 s on 16 vCPUs (Intel Xeon).", "r²SCAN single point with density of states (8 atoms, 243 k-points, 1,944-point k-mesh for the density of states, spin-polarised): 21 s on 16 vCPUs (Intel Xeon).", "r²SCAN+SOC single point with density of states (8 atoms, 243 k-points, 1,944-point k-mesh for the density of states): 77 s on 16 vCPUs (Intel Xeon).", "Together these used 10 vCPU-hours."]}}